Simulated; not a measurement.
{"series": "The I1 stacking fault on (0 0 0 1) in hcp Os, by biaxial strain", "what_changes": "the biaxial strain", "about": "These values are gathered from the members' own records, and the series may have further members that aren't given here. A pair of members is compared in the methods that have both. The methods disagree on it if two put it in opposite orders, each by more than any stated margin, and it's otherwise too close to tell if one is within that margin. Signs are counted likewise. A percentage is null where the mean size is within the margin. Agreement between methods doesn't show that they're right.", "quantities": [{"quantity": "the fault's energy, in mJ/m²", "methods_and_checks": [{"for": ["−2% of biaxial strain", "+2% of biaxial strain"], "about": "r²SCAN relaxed a member in the DFT code, with plane waves and PAW, and any other functional is a single point on that structure, scaled to its own volume but for HSE06 and TASK. The strain lies in the fault's plane, and the crystal is free along the normal. Against measured intrinsic faults in eight fcc metals, three of them from compilations, the median error was 7% (11 mJ/m²) in r²SCAN, 9% in PBEsol and 21% in RPBE. Other stackings weren't checked, nor any hcp metal but Co. The effect of strain or of carriers hasn't been checked against measurements."}, {"for": ["none"], "about": "r²SCAN relaxed a member in the DFT code, with plane waves and PAW, and any other functional is a single point on that structure, scaled to its own volume but for HSE06 and TASK. Against measured intrinsic faults in eight fcc metals, three of them from compilations, the median error was 7% (11 mJ/m²) in r²SCAN, 9% in PBEsol and 21% in RPBE. Other stackings weren't checked, nor any hcp metal but Co."}], "members": [{"member": "−2% of biaxial strain", "r2SCAN": 382.0, "PBEsol": 367.0, "RPBE": 339.0, "LDA": 374.0}, {"member": "none", "r2SCAN": 426.0, "PBEsol": 410.0, "RPBE": 379.0, "LDA": 417.0}, {"member": "+2% of biaxial strain", "r2SCAN": 476.0, "PBEsol": 458.0, "RPBE": 423.0, "LDA": 467.0}], "agreement": {"margin": 2.0, "all methods": {"on_each_member's_sign": {"agree": 3, "disagree": 0}, "on_each_pair's_order": {"agree": 3, "disagree": 0}}, "PBEsol against r2SCAN": {"on_each_member's_sign": {"agree": 3, "disagree": 0}, "on_each_pair's_order": {"agree": 3, "disagree": 0}, "mean_difference": -16.3, "mean_absolute_difference_as_percent_of_the_mean_size": 3.8, "mean_absolute_difference_in_changes_between_members_as_percent_of_their_mean_size": 3.2}, "RPBE against r2SCAN": {"on_each_member's_sign": {"agree": 3, "disagree": 0}, "on_each_pair's_order": {"agree": 3, "disagree": 0}, "mean_difference": -47.7, "mean_absolute_difference_as_percent_of_the_mean_size": 11.1, "mean_absolute_difference_in_changes_between_members_as_percent_of_their_mean_size": 10.6}, "LDA against r2SCAN": {"on_each_member's_sign": {"agree": 3, "disagree": 0}, "on_each_pair's_order": {"agree": 3, "disagree": 0}, "mean_difference": -8.67, "mean_absolute_difference_as_percent_of_the_mean_size": 2.0, "mean_absolute_difference_in_changes_between_members_as_percent_of_their_mean_size": 1.1}}}]}